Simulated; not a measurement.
{"formula": "NdFeO3", "space_group": "Pnma", "property": "relaxed structure and ground state", "method": {"name": "optB88-vdW", "program": "VASP 6.6.1", "in_general": "The crystal is relaxed with density functional theory in VASP, a plane-wave PAW code, using optB88-vdW, a nonlocal van der Waals functional, with spin. DFT starts from a learned potential's guess (PET-MAD or PET-OMat) where that lies near the starting structure, and from the starting structure too where the guess goes far. A few collinear magnetic orders are tried wherever a moment survives, and the relaxation keeps the starting symmetry unless such an order lowers it. All this is at 0 K, for perfectly ordered crystals, without zero-point energy, spin–orbit coupling or a Hubbard U. VASP gives the energies, forces and stresses, and our own optimiser moves the atoms and the cell, with the stress corrected for the finite cutoff.", "caveats": ["Holding 4f in the core can leave false steps in formation energy against La and Lu, which keep it in the valence. We haven't measured them in optB88-vdW. A frozen 4f shell overstates the lanthanides' contraction. In our r²SCAN tests against measured cells, insulators' volumes were typically 2% too large with Pr or Nd and 1 to 2% too small with Dy to Tm, against 0.5% too large with Y, La or Lu.", "This functional's exchange is a GGA's, which makes a magnetic insulator's gap far too narrow, or closes it. In our test rev-vdW-DF2 gave NiCl₂ 1.0 eV, where HSE06 gave 4.2.", "Our PAW files hold the 4f electrons of Nd in the core, as those of a trivalent ion, so its 4f moments and levels are left out unless a method treats that shell by name."]}, "notes": ["Nd is calculated as trivalent, with its 4f electrons held in the core, so their moment and levels are left out.", "Holding 4f in the core can leave false steps in formation energy against La and Lu, which keep it in the valence. We haven't measured them in optB88-vdW. A frozen 4f shell overstates the lanthanides' contraction. In our r²SCAN tests against measured cells, insulators' volumes were typically 2% too large with Pr or Nd and 1 to 2% too small with Dy to Tm, against 0.5% too large with Y, La or Lu.", "This functional's exchange is a GGA's, which makes a magnetic insulator's gap far too narrow, or closes it. In our test rev-vdW-DF2 gave NiCl₂ 1.0 eV, where HSE06 gave 4.2."], "values": {"volume_Å3_per_atom": 11.99, "density_g_per_cm3": 6.87, "formation_energy_eV_per_atom": -2.638, "band_gap_eV": 0.59, "least_direct_gap_eV": 0.59, "magnetic_order_without_4f_moments": "antiferromagnetic", "net_spin_moment_without_4f_moments_μB_per_formula_unit": 0.0, "largest_atomic_spin_moment_without_4f_moments_μB": 3.53}, "structure": {"cell": {"a": 5.667, "b": 7.771, "c": 5.446}, "sites": [["Nd", "4c", 0.0575, 0.25, 0.4863], ["Fe", "4a", 0, 0, 0], ["O", "4c", 0.4757, 0.25, 0.5889], ["O", "8d", 0.2033, 0.5469, 0.7036]], "relaxed_in": "optB88-vdW", "starting_structure": "a measured one from the Crystallography Open Database", "before_relaxation": {"space_group": "Pnma", "cell": {"a": 5.589, "b": 7.762, "c": 5.449}, "sites": [["Nd", "4c", 0.0491, 0.25, 0.4891], ["Fe", "4a", 0, 0, 0], ["O", "4c", 0.476, 0.25, 0.5866], ["O", "8d", 0.2051, 0.5459, 0.7045]]}}, "measured": ["Measured at 293 K: a = 5.589 Å, b = 7.762 Å and c = 5.449 Å (Streltsov and Ishizawa, Acta Crystallographica B, 1999; COD 2003124). The relaxed volume is 1.5% larger. In the measured cell, the relaxed fractional coordinates put every atom within 0.05 Å of its measured place."], "notes_on_the_results": {"notes": ["Relaxed NdFeO₃: space group Pnma, 20 atoms in the primitive cell, 11.99 Å³ per atom, 6.87 g/cm³", "Neighbours: Nd has 8 O at 2.36 to 2.72 Å [1 more O at 3.17 Å]. Fe has 6 O (2 at 2.01, 2 at 2.02 and 2 at 2.05 Å) [FeO₆ octahedron]. O1 has 2 Fe at 2.01 Å (151° apart) and 2 Nd at 2.36 and 2.43 Å. O2 has 2 Fe at 2.02 and 2.05 Å (151° apart) and 3 Nd (1 at 2.40, 1 at 2.59 and 1 at 2.72 Å). The shortest Nd–Fe distance is 3.17 Å, Nd–Nd 3.83 Å and Fe–Fe 3.89 Å.", "Formation energy: −2.638 eV per atom, from double hcp Nd (space group P6_3/mmc), ferromagnetic bcc Fe (space group Im-3m) and O₂ molecules.", "Magnetism: antiferromagnetic, with no net moment. Spins are opposed in all of the Fe–Fe pairs at 3.89 Å and in all at 3.93 Å. The spins form alternating (110) layers, 2.3 Å apart. The pairs that O bridges at over 140° are Fe–O–Fe at 3.89 Å (151°) and 3.93 Å (151°), all opposed. The moments within atomic spheres, whose radii are about 0.4 of each atom's shortest bond and so grow with it, are Fe ±3.53 μB. Nd's 4f moment is left out, since its 4f electrons are held in the core.", "This is the lowest state found from 30 collinear starts. On one structure close to the final one, rougher runs with fewer k-points give the states these energies in meV per Fe, by the share of Fe–Fe pairs that are opposed: this order (all at 3.89 Å and all at 3.93 Å), −169; none at 3.89 Å and all at 3.93 Å, −74; half at 3.89 Å and half at 3.93 Å, −22; none at 3.89 Å and half at 3.93 Å, −22; parallel, 0. With each relaxed and with the full k-points, this state lies 110 meV per Fe below parallel spins. The list leaves out further states, from −11.6 up. In the list, the states at −74, −22 and 0 are metals.", "Band gap (optB88-vdW): 0.59 eV, direct, at the zone-boundary point k = (0, 0.5, 0.5). Here k is in the reciprocal axes of the conventional cell."]}, "run_times": {"this_calculation": ["The learned potential PET-OMat, first guess at the structure, which DFT may not use (20 atoms): 13 s on 4 vCPUs (AMD EPYC).", "VASP, optB88-vdW single point, 38 runs: from 61 s (20 atoms, 72 k-points, light settings) to 52 min (80 atoms, 16 k-points, spin-polarised, light settings) on 32 vCPUs, summing to 4.2 h.", "The learned potential PET-OMat, finite-difference Hessian to precondition DFT's relaxation, 5 runs: from 8 s (20 atoms) to 20 s (40 atoms) on 4 vCPUs, summing to 75 s.", "VASP, optB88-vdW relaxation, 5 runs (spin-polarised): from 9.3 min (20 atoms, 54 k-points, 6 steps) to 3.2 h (40 atoms, 36 k-points, 14 steps) on 32 vCPUs, summing to 5.7 h.", "VASP, optB88-vdW single point with band energies (20 atoms, 90 k-points, bands at 181 k-points, spin-polarised): 26 min on 32 vCPUs (AMD EPYC).", "Together these used 331 vCPU-hours."]}}